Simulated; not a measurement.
{"formula": "RuInSn2", "space_group": "Cmcm", "property": "Mössbauer parameters", "of": {"nucleus": "119Sn"}, "method": {"name": "r²SCAN", "program": "dft", "known_error": "In our tests its isomer shifts missed 27 measured ones by 0.12 mm/s on average, and its splittings were typically a quarter off, and too large for tin(II)."}, "notes": ["The parameters are for atoms at rest. Velocities are for the γ ray of 23.87 keV. The splitting has the sign of eQVzz, for the excited level's tabulated quadrupole moment Q of −132 mb (Stone, IAEA, INDC(NDS)-0833, 2021).", "The isomer shift is against CaSnO₃ or SnO₂, from the density at the nucleus by a straight line that is fitted to the measured shifts of 27 sites. How well it ranks similar crystals hasn't been tested.", "Spin–orbit coupling is left out, which can move the gradients at and beside In and Sn. In our tests it moved some heavy elements' by next to nothing, and Bi's in Bi₂Se₃ by over half.", "The remaining notes are on the crystal's structure and ground state.", "r²SCAN puts grey tin, the reference for Sn, about 0.1 eV per atom too far below white tin, the metal (against the real difference in Mehl et al., arXiv:2010.07168). So a metal's formation energy can be about 0.1 eV too high for each Sn atom, as our fit to measured intermetallics also finds, with a wide scatter. That changes its energy above the hull only where elemental Sn is a competing phase."], "structure": {"cell": {"a": 4.039, "b": 9.761, "c": 8.522}, "sites": [["Ru", "4c", 0, 0.2194, 0.25], ["In", "4c", 0, 0.934, 0.25], ["Sn", "8f", 0, 0.3566, 0.5473]], "relaxed_in": "r²SCAN", "starting_structure": "a calculated one from the Alexandria database"}, "values": {"sites": {"Sn": {"isomer_shift_mm_per_s": 1.88, "quadrupole_splitting_mm_per_s": -0.76, "Vzz_1e21_V_per_m2": 8.9, "asymmetry": 0.4, "Vzz_axis": "at 81° to its shortest bond (to Ru)"}}}, "ground_state": {"method": "r²SCAN", "program": "dft", "energy_above_hull_meV_per_atom": 74, "magnetic_order": "none"}, "notes_on_the_results": {"notes": ["By Löwdin's projections, Sn's valence shell holds 1.33 s and 2.57 p electrons, of which the p orbital along the axis of Vzz holds 0.79 electrons, and the two across it 0.89 each on average. These counts move charge from anions to cations, so they compare only between sites with like neighbours, and to about 0.03 electron. In our tests an imbalance of under 0.2 electron followed the gradient poorly. In a few test crystals an s electron was worth about +3.6 mm/s of shift, and a p electron −0.4."]}, "run_times": {"this_property": ["r²SCAN single point with electric field gradients, 2 runs (8 atoms): 13 s (1,152 k-points) and 16 s (2,520 k-points) on 16 vCPUs (AMD EPYC).", "r²SCAN single point (8 atoms, 576 k-points): 28 s on 4 vCPUs (AMD EPYC).", "Together these used 9.6 vCPU-minutes."]}}